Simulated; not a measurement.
{"formula": "ZnO", "space_group": "Pm-3n", "property": "spin–orbit splittings at the band edges", "method": {"name": "r²SCAN with spin–orbit coupling", "program": "dft", "known_error": "In our tests on 11 semiconductors with no atom heavier than tellurium, r²SCAN's split-off energies were typically 5% under the measured ones (in Carrier and Wei, arXiv:cond-mat/0403409), while its gaps are usually too narrow, and its spin splittings have had only one test against measurement (Sakano et al., arXiv:1205.3005)."}, "notes": ["The bands, and so the gap, were made self-consistent with spin–orbit coupling, with no atom moved.", "The crystal has an inversion, which with time reversal keeps every level twofold, so no band's spins are split.", "The remaining notes are on the crystal's structure and ground state.", "The gap of an oxide of Zn, Cd, In or tetravalent Sn in r²SCAN is often half the real one."], "caution": "The crystal's structure or ground state is in some doubt; see the notes after the results.", "structure": {"cell": {"a": 5.58}, "sites": [["Zn", "6c", 0.25, 0, 0.5], ["O", "6d", 0.25, 0.5, 0]], "relaxed_in": "r²SCAN", "starting_structure": "a calculated one from the Open Quantum Materials Database"}, "values": {"r²SCAN_gap_without_the_coupling_eV": 1.38, "r²SCAN_gap_with_the_coupling_eV": 1.36, "valence_top_at": "Γ", "conduction_bottom_at": "Γ", "valence_split_off_energy_eV": 0.029, "valence_spin_splitting_meV": 0, "valence_spin_splitting_coefficient_α_eV_Å": 0, "conduction_spin_splitting_meV": 0, "conduction_spin_splitting_coefficient_α_eV_Å": 0}, "measured": ["Measured on ZnO (wurtzite, P63mc): band gap 3.2 eV.", "Measured on ZnO (P63mc): band gap 3.34 eV.", "Measured on ZnO (phase not stated): band gap 3.35 eV (bulk literature value)."], "ground_state": {"method": "r²SCAN", "program": "dft", "energy_above_hull_meV_per_atom": 102, "magnetic_order": "none"}, "notes_on_the_results": {"notes": ["Without the coupling, the valence edge at Γ is a threefold level. With it, the edge there is twofold, counting spins, and a fourfold level lies 29 meV lower, which is the split-off energy. The coupling has the reverse of its sign in p orbitals, so papers often give this energy a minus sign.", "Without the coupling, the conduction edge isn't a threefold level that lies clear of the other bands, so it gets no split-off energy.", "The remaining notes are on the crystal's structure and ground state.", "The crystal lies 102 meV per atom above another structure of this formula, a measured one (COD 2300450) in space group P6_3mc."]}, "run_times": {"this_property": ["r²SCAN+SOC single point with band energies (12 atoms, 54 k-points, with a search for the band edges over many further k-points): 6 s on 16 vCPUs (AMD EPYC)."]}}